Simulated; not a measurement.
{"material": "amorphous La₂Si₂O₇", "defect": "Yb in place of La", "method": "These results are calculated by density functional theory, in the hybrid HSE06 unless a key names another functional. The film is modelled by 6 periodic cells, with no surface, which were chosen from 8 for a low energy, a wide gap and few dangling bonds. First the learned potential PET-MAD-S 1.6 quenched them from the melt at about 70 K/ps, with springs to keep hot anions from pairing. r²SCAN then aged each by keeping whichever of over 100 local disturbances lowered it, and r²SCAN+rVV10 relaxed it to zero stress. Plain r²SCAN then relaxed its atoms once more. Each site is a random La atom of a cell. The film only relaxes about the defect, and isn't melted or annealed with it, so an impurity that was there during growth may be bonded otherwise. Our plane-wave PAW DFT code relaxed each charge at fixed volume and spin, first in r²SCAN (500 eV) from distorted starts and from the neighbouring charges' structures, and then in HSE06 (450 eV) from the best of those, at Γ. Spin–orbit coupling and zero-point motion are left out. Charged cells have Kumagai and Oba's correction, and vertical levels that of Gake et al., both in our own code, with the film's dielectric constants from perturbation theory in r²SCAN, at Γ in one to three of its cells.", "known_error": "In our tests, mostly on vacancies, H and main-group guests in oxides and nitrides, a site's thermodynamic level in HSE06 moved by 0.05 eV in VASP at the same structures (root mean square), by 0.2 in a cell four times as large, and by 0.2 with 60% more starts, which moved a mean of six sites by 0.1. Most hardly moved, and a few by 1 eV or more. Those starts moved HSE06's vertical levels by 0.4 eV, and formation energies in both HSE06 and r²SCAN by 0.2, apart from two sites in Si₃N₄. Where we compared them, HSE06's gaps of such cells lay from about 1.5 eV under measured ones (SiO₂ and AlN) to about 1 over (Nb₂O₅), so whether a level near an edge is in a real film's gap isn't settled.", "check_against_measurements": "In HSE06, eleven vertical levels in amorphous oxides were 0.9 eV from measured absorption, photoemission and detrapping energies (root mean square), which misses our bar of 0.6, though an absorption also has the attraction that these leave out. The error in a change was 1.2 eV, against 2.1 for predicting none. HSE06's thermodynamic levels in two silicate glasses failed against redox potentials in melts: under 80% of pairs were in order, and changes were worse than predicting none. A melt compensates each charge and these cells don't, and the errors follow the defect's charge, by about 1 eV for each unit.", "warnings": ["Where a relaxed state has an unpaired hole on the film's anions, its spin was only tried parallel to the 4f shell's."], "definitions": "A level is the Fermi level at which two relaxed charges are equal in energy, whatever barrier lies between them. A vertical level keeps the atoms of its first charge, and has no attraction between electron and hole. Each method's edges are its own highest filled and lowest empty levels of the same cell with nothing added. They can be tail states, and they and the film's own traps can lie on the miscoordinated atoms that a fast quench leaves. U is the level at which a charge gains an electron less that at which it loses one. It is given only at sites where every carrier is on or beside the defect, and the spin on the Yb changes in both steps with no bond between anions made or broken, so its mean needn't be the difference of the mean levels. A carrier counts as spread if under about half of it lies in a sphere of 15 atoms' volume. So small a cell can't hold a shallow, hydrogen-like state. A state with no unpaired electron is spin-restricted. Each method has its own state of each charge, which is the lowest that it found, except that one with a spread carrier has to be 0.7 eV lower to count, and one with a carrier trapped elsewhere 0.5 eV. Charges that weren't tried can be lower, as the film itself can trap further carriers. A bond is any contact within 0.45 Å of the covalent radii's sum that no third atom bridges at over 80°. Formation energies have the Fermi level at the method's own valence edge, and exchange atoms with fcc Yb and double hcp La. They leave out what the glass itself gained, where undoing the defect shows a gain. If the Yb held all the change, its formal valence would be the charge plus 3.", "charges_tried": ["+1", "0", "−1"], "sites": 6, "levels": [{"charges": "+1/0", "above_valence_edge_in_hse06_ev": {"mean": 0.8, "standard_deviation": 0.25, "sites": 6}, "below_conduction_edge_in_hse06_ev": {"mean": 5.03, "standard_deviation": 0.42, "sites": 6}, "above_valence_edge_by_site_in_hse06_ev": [0.7, 0.53, 0.56, 1.16, 0.92, 0.96], "above_valence_edge_where_all_carriers_are_on_or_beside_the_defect_in_hse06_ev": {"mean": 0.54, "standard_deviation": 0.02, "sites": 2}, "above_valence_edge_in_r2scan_ev": {"mean": 0.11, "standard_deviation": 0.25, "sites": 6}, "notes_on_hse06": ["At 4 of the 6 sites a carrier lies mainly on the film's atoms beyond the defect's first neighbours at charge +1, in a trap that the film has anyway or that the defect made.", "At 2 of the 6 sites the spin changes on the atoms beside the Yb, and hardly on the Yb itself."]}, {"charges": "0/−1", "above_valence_edge_in_hse06_ev": {"mean": 4.21, "standard_deviation": 0.27, "sites": 6}, "below_conduction_edge_in_hse06_ev": {"mean": 1.63, "standard_deviation": 0.3, "sites": 6}, "above_valence_edge_by_site_in_hse06_ev": [4.06, 4.18, 4.51, 4.03, 3.9, 4.55], "above_valence_edge_in_r2scan_ev": {"mean": 3.05, "standard_deviation": 0.21, "sites": 6}}], "vertical_levels": [{"from_charge": "+1", "to_charge": "0", "above_valence_edge_in_hse06_ev": {"mean": 2.36, "standard_deviation": 0.04, "sites": 2}, "below_conduction_edge_in_hse06_ev": {"mean": 3.56, "standard_deviation": 0.08, "sites": 2}, "above_valence_edge_by_site_in_hse06_ev": [null, 2.39, 2.33, null, null, null], "notes_on_hse06": ["At 4 of the 6 sites there is no value, as a carrier lay away from the defect, the orbital nearest the gap wasn't the defect's, the changed state wasn't found on it, or a calculation failed. The mean leaves such sites out."]}, {"from_charge": "0", "to_charge": "−1", "above_valence_edge_in_hse06_ev": {"mean": 5.6, "standard_deviation": 0.26, "sites": 6}, "below_conduction_edge_in_hse06_ev": {"mean": 0.23, "standard_deviation": 0.29, "sites": 6}, "above_valence_edge_by_site_in_hse06_ev": [5.44, 5.59, 5.93, 5.45, 5.3, 5.9], "notes_on_hse06": ["At 1 of the 6 sites it lies within the conduction band."]}, {"from_charge": "−1", "to_charge": "0", "above_valence_edge_in_hse06_ev": {"mean": 2.71, "standard_deviation": 0.31, "sites": 6}, "below_conduction_edge_in_hse06_ev": {"mean": 3.13, "standard_deviation": 0.29, "sites": 6}, "above_valence_edge_by_site_in_hse06_ev": [2.62, 2.8, 3.0, 2.52, 2.23, 3.07]}], "states_in_hse06": [{"charge": "+1", "sites_by_where_its_carriers_lie": {"some trapped elsewhere in the film": 4, "on or beside the defect": 2}, "sites_where_it_is_the_lowest_of_the_charges_tried_somewhere_in_the_gap": 6, "sites_by_unpaired_electrons": {"2": 6}, "sites_by_element_with_most_spin": {"Yb": 6}, "the_guests_spin_and_bonds_are_of": "the 2 of these sites with no carrier elsewhere", "spin_on_the_added_Yb_where_the_state_has_unpaired_electrons": {"mean": 0.98, "standard_deviation": 0.0, "sites": 2}, "bonds_of_the_added_Yb": {"O": {"mean_number": 6.5, "mean_length_angstrom": 2.28}}, "formation_energy_in_r2scan_ev": {"mean": 1.03, "standard_deviation": 0.36, "sites": 6}}, {"charge": "0", "sites_by_where_its_carriers_lie": {"on or beside the defect": 6}, "sites_where_it_is_the_lowest_of_the_charges_tried_somewhere_in_the_gap": 6, "sites_by_unpaired_electrons": {"1": 6}, "sites_by_element_with_most_spin": {"Yb": 6}, "spin_on_the_added_Yb_where_the_state_has_unpaired_electrons": {"mean": 0.99, "standard_deviation": 0.0, "sites": 6}, "bonds_of_the_added_Yb": {"O": {"mean_number": 6.3, "mean_length_angstrom": 2.31}}, "formation_energy_in_r2scan_ev": {"mean": 1.14, "standard_deviation": 0.28, "sites": 6}}, {"charge": "−1", "sites_by_where_its_carriers_lie": {"on or beside the defect": 6}, "sites_where_it_is_the_lowest_of_the_charges_tried_somewhere_in_the_gap": 6, "sites_by_unpaired_electrons": {"0": 6}, "bonds_of_the_added_Yb": {"O": {"mean_number": 6.2, "mean_length_angstrom": 2.47}}, "formation_energy_in_r2scan_ev": {"mean": 4.19, "standard_deviation": 0.3, "sites": 6}}], "film": {"cells": 6, "atoms_in_a_cell": {"La": 20, "O": 70, "Si": 20}, "atoms_of_all_its_cells_by_number_of_bonds_in_r2scan": {"La": {"6": 12, "7": 42, "8": 59, "9": 7}, "O": {"2": 26, "3": 247, "4": 147}, "Si": {"4": 120}}, "density_in_r2scan_rvv10_g_per_cm3": 4.7, "static_dielectric_constant_in_r2scan": 13.55, "electronic_dielectric_constant_in_r2scan": 3.26, "gap_in_hse06_ev": 5.83, "gap_in_r2scan_ev": 4.61, "cells_found_to_trap_one_hole_stably_with_nothing_added_in_hse06": "6 of 6", "level_of_that_hole_above_valence_edge_in_hse06_ev": {"mean": 1.02, "standard_deviation": 0.19, "sites": 6}, "cells_found_to_trap_one_electron_stably_with_nothing_added_in_hse06": "6 of 6", "level_of_that_electron_above_valence_edge_in_hse06_ev": {"mean": 5.15, "standard_deviation": 0.28, "sites": 6}}, "run_times": ["a batch of r²SCAN relaxations in our DFT code, 77 runs (110 atoms): 13 to 9,507 s each on 16 vCPUs (AMD EPYC, Intel Xeon).", "a batch of HSE06 relaxations in our DFT code, 33 runs (110 atoms): 50 to 52,868 s each on 16 vCPUs (AMD EPYC).", "a batch of HSE06 single points in our DFT code, 6 runs (110 atoms): 1,820 to 5,437 s each on 16 vCPUs (AMD EPYC, Intel Xeon)."]}